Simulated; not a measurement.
{"formula": "Ti3NiPt2Ga2Al", "space_group": "Amm2", "property": "orbital make-up of the electronic states", "method": {"name": "r²SCAN, with Löwdin's projections of the states", "program": "our DFT code", "known_error": "In our tests on 61 crystals, our DFT code and VASP agreed within 0.05 eV on a centre and 1 point on a share nine times in ten, but another choice of orbitals often changes a share by 10 to 60% of itself, and typically moves a centre by 0.1 eV, or by 0.3 for an early metal's d and 0.7 for a metal's p."}, "notes": ["Our DFT code projects the states on free atoms' orbitals, made orthogonal by Löwdin's method, and our own script averages over energy, so counts and shares are approximate.", "A shell's centre is the mean energy of the middle 80% of its filled states, over all its element's atoms, and its marks are the means around their 10% and 90% points. Its count includes its share of the bonds, so a formally empty shell has one too.", "Energies are from the Fermi level, and states are counted down to −12 eV, or −17 for Ti 3d, Ga 4s, Ga 4p and Al 3p. A shell may have gaps between its marks, so its centre is a mean and needn't be a level. Weight in a distant band can pull a mark far out, and the centre too.", "Densities of states are of both spins, and are converged to about 5%, except beside narrow peaks and in dips. Those at the Fermi level are averaged over about 0.1 eV, so beside a steep edge they take in its tail.", "The rest of the states lies in shells that aren't named, such as most elements' outer s, or in no orbital, as between the atoms. Most metals' empty p shells aren't projected on, so their neighbours' counts and shares take in part of that weight.", "These states are calculated without spin–orbit coupling, which would split Pt 5d.", "The remaining notes are on the crystal's structure and ground state.", "r²SCAN can give a metal moments that are too large, or that the real one lacks, and can choose the wrong order."], "caution": "The crystal's structure or ground state is in some doubt; see the notes after the results.", "values": {"filled_shells": {"Ti 3d": {"electrons_per_atom": 2.8, "centre_eV": -2.33, "lower_mark_eV": -5.6, "upper_mark_eV": -0.5}, "Ni 3d": {"electrons_per_atom": 8.9, "centre_eV": -2.52, "lower_mark_eV": -3.7, "upper_mark_eV": -1.2}, "Pt 5d": {"electrons_per_atom": 8.9, "centre_eV": -4.43, "lower_mark_eV": -5.7, "upper_mark_eV": -2.7}, "Ga 4s": {"electrons_per_atom": 1.2, "centre_eV": -7.27, "lower_mark_eV": -9.7, "upper_mark_eV": -2.9}, "Ga 4p": {"electrons_per_atom": 2.5, "centre_eV": -3.58, "lower_mark_eV": -7.3, "upper_mark_eV": -0.9}, "Al 3p": {"electrons_per_atom": 2.5, "centre_eV": -3.56, "lower_mark_eV": -7.1, "upper_mark_eV": -0.9}}, "states_at_the_fermi_level_per_eV_per_atom": 0.23, "mean_states_per_eV_per_atom_in_ranges_from_the_fermi_level": {"−1.5 to 0 eV": 0.63, "−0.3 to 0 eV": 0.28, "0 to 0.3 eV": 0.34, "0 to 1.5 eV": 0.98}, "shares_at_the_fermi_level_percent": {"Ti 3d": 53, "Pt 5d": 19, "Ni 3d": 9, "Ga 4p": 5, "Al 3p": 3, "Ga 4s": 2, "the rest": 9}, "states_at_the_fermi_level_per_eV_per_atom_of_its_element": {"Ti 3d": 0.36, "Ni 3d": 0.17, "Pt 5d": 0.2, "Ga 4s": 0.019, "Ga 4p": 0.055, "Al 3p": 0.053}}, "structure": {"cell": {"a": 3.04, "b": 12.381, "c": 7.128}, "sites": [["Ti", "2a", 0, 0, 0], ["Ti", "4d", 0, 0.191, 0.4405], ["Ni", "2a", 0, 0, 0.6273], ["Pt", "4e", 0.5, 0.1641, 0.1295], ["Ga", "4e", 0.5, 0.1354, 0.7597], ["Al", "2b", 0.5, 0, 0.3604]], "relaxed_in": "r²SCAN", "starting_structure": "a calculated one from the Open Quantum Materials Database"}, "ground_state": {"method": "r²SCAN", "program": "our DFT code", "energy_above_hull_meV_per_atom": 0, "magnetic_order": "antiferromagnetic", "kind_of_order_is_decided_in_this_method": false}, "notes_on_the_results": {"notes": ["Within 1.5 eV of the Fermi level the density of states, per eV and atom and averaged over about 0.1 eV, is highest (1.53) at +1.10 eV. Within 1.5 eV of the Fermi level it is lowest (0.22) at −0.05 eV.", "The remaining notes are on the crystal's structure and ground state.", "The magnetic order is undecided, since the lowest states are too close to rank with confidence."]}, "run_times": {"this_property": ["Our DFT code, r²SCAN single point with density of states (18 atoms, 180 k-points, 1,188-point k-mesh for the density of states, spin-polarised): 2.3 min on 16 vCPUs (AMD EPYC)."]}}